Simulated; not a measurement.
{"property": "adsorption energy", "adsorbate": "H2S", "adsorbate_name": "hydrogen sulfide", "adsorbate_formula": "H2S", "surface": "bare NiAl(110)", "series": ["Adsorption of the hydrides of Si, P, S and Cl on bare NiAl(110), changing the element", "Adsorption of the hydrides of group 16 on bare NiAl(110), changing the element", "Adsorption of H2S and the thiols, RSH, on bare NiAl(110), changing the group R", "Adsorption of H2S on bare silicides and aluminides, changing the compound"], "definition": "The energy of the slab with one adsorbate, less those of the relaxed clean slab and the free adsorbate, so that a negative one means binding. It has no zero-point, thermal or spin–orbit term.", "method": "Plane-wave PAW DFT, with a dipole correction and Gaussian smearing of 0.2 eV, extrapolated to none. r²SCAN+rVV10 relaxed the slabs at a cutoff of 570 eV with a shifted 2×2 mesh, and their energies are single points with a Γ-centred 3×3 mesh. rev-vdW-DF2, vdW-DF2 and RPBE each relaxed the lowest structure and its references again, with no search of its own (so a looser form may be lower in it) and with the slab scaled to its own lattice, at 510 eV (570 for vdW-DF2). The free adsorbate is in a box, at Γ with 0.01 eV of smearing. The DFT code's cutoffs are the middle of a smooth edge, and its single points have its search for lower electronic states. The slab's runs have no spin.", "slab": "The slab was cut from the bulk crystal, with 4 atomic layers. The lowest 2 are held at the bulk's places. Its cell has 32 Ni and 32 Al, and one adsorbate on one side, which is 1.08 per nm².", "search": "The learned potential PET-MAD with D3 and another learned potential proposed poses from 208 starts and 24 further moves. DFT took a few steps in 10 trials, and went on to relax 4. The search was for the whole molecule, and didn't look for its reactions, whose products may lie much lower. Starts were put in contact, so a barrier may lie between the gas and a structure here.", "known_errors": "Against 16 measured energies of NH₃ and small organic molecules on Cu, Ag, Au and Pt, r²SCAN+rVV10 failed our check. It missed them by 0.22 eV on average (31% of their mean), always binding too strongly, and changes between like cases by 0.22 eV (42%). The other methods' errors in the energies were 11% in rev-vdW-DF2, 34% in vdW-DF2 and 55% in RPBE (4 cases). Against the RPA on its own structures, on Cu, Ru, Mo and TiN, r²SCAN+rVV10 bound molecules more strongly by 0.42 eV on average (44%, in 38 cases), and atoms and radicals by 0.45 eV (12%, in 17). rev-vdW-DF2 did so by 21% and 13%. In 70 random cases, two searches that were at least as thorough as this one differed by over 0.05 eV in five (by up to 1.2 eV, or about 50%), and in a sixth only one of them found a minimum with the molecule whole. So a lower structure is missed in a few per cent or more. In 25 cases, 1.3 to 2 times the area moved the energy by 0.02 eV on average (1%), and 0.19 at most. On ten metallic faces two more held layers moved CO's and O's energies by 0.06 eV on average (2%), and by 0.13 at most.", "adsorption_energy_eV": {"r²SCAN+rVV10": -0.46, "rev-vdW-DF2": -0.39, "vdW-DF2": -0.19, "RPBE": 0.02}, "agreement": "The functionals disagree on the sign, which is negative only in r²SCAN+rVV10, rev-vdW-DF2 and vdW-DF2. They span 0.48 eV, or 104% of r²SCAN+rVV10's value.", "in_r²SCAN+rVV10": {"geometry": {"about": "A bond here is a distance within 0.4 Å of the sum of two covalent radii, or 0.3 Å with H.", "binding": "Its S is bonded to 1 Ni of the surface.", "bonds_to_the_surface": {"adsorbate S (which had bonds to 2 H) to surface Ni": {"ang": [2.26], "bond_index_ICOBI": [0.27]}}, "height_of_its_lowest_S_over_the_outermost_Al_and_Ni_ang": 2.4, "its_most_changed_bonds_free_and_adsorbed_ang": {"S–H": [[1.341, 1.353], [1.341, 1.351]]}, "angles_free_and_adsorbed_deg": {"at its bonded S": [[91.9], [92.3]]}, "largest_move_in_the_slab_but_for_H_ang": {"Ni": 0.24}, "shortest_distance_to_its_periodic_images_ang": 8.67}, "parts_of_the_energy_eV": {"straining_the_slab": 0.23, "straining_the_adsorbate": 0.0, "joining_the_two_in_those_shapes": -0.69}, "rVV10's_term_within_the_whole_eV": -0.18, "bader_charges_e": {"net_on_the_adsorbate's_atoms": 0.05, "at_its_closest_bonds_before_and_after": {"adsorbate S (which had bonds to 2 H)": [0.06, 0.04], "surface Ni": [-1.81, -1.26]}}, "dipole_of_the_free_adsorbate_debye": 1.01, "work_function_clean_and_covered_eV": [4.87, 4.18], "d_band_centre_of_the_clean_site_from_the_fermi_level_eV": {"Ni": -1.65}, "vibrations": {"about": "Harmonic and unscaled. The slab is fixed but for atoms bonded to the adsorbate (unless 6.5 or more times as heavy as their partner), so some modes are partly the slab's. The zero-point change is with all of it fixed. The adsorbed list has only modes with over 12% of their kinetic energy on the adsorbate. Modes against the surface are rough, and those under 100 cm⁻¹ aren't listed.", "free_per_cm": [2717, 2702, 1202], "adsorbed_per_cm": [2584, 2566, 1169, 587, 514, 225, 125], "change_of_zero_point_energy_on_adsorption_eV": 0.07}, "other_relaxed_structures": [{"binding": "Its S is near enough to the surface's Al for a long or partial bond.", "closest_bonds": ["adsorbate S (which had bonds to 2 H) to surface Al, 2.67 Å"], "energy_from_the_same_zero_eV": -0.38}], "structure": {"about": "In Å, from the slab's nearest atom, with z along the outward normal.", "cell_ang": [[11.43, 0.0, 0.0], [-5.715, 8.082, 0.0], [0.0, 0.0, 23.0]], "adsorbate": ["S 0.01 0.07 2.26", "H 0.89 -0.83 2.76", "H -1.05 -0.62 2.75"], "nearest_atoms_of_the_slab": ["Ni 0.00 0.00 0.00", "Al 1.47 -2.03 -0.10", "Al -1.46 -2.03 -0.11", "Al 1.47 2.07 -0.10", "Al -1.47 2.07 -0.09", "Ni -2.89 0.02 -0.24", "Ni 2.89 0.03 -0.24", "Ni 0.00 -4.01 -0.24", "Al -4.29 -2.01 -0.04", "Al 4.29 -2.01 -0.03"]}}, "as_the_other_functionals_relaxed_it": {"rev-vdW-DF2": {"lattice_longer_by_percent": 0.8, "bond_from_its_S_to_Ni_ang": 2.3}, "vdW-DF2": {"lattice_longer_by_percent": 2.8, "binding": "No atom of it is within bonding distance of the surface, and it has no ordinary hydrogen bond.", "distance_from_its_S_to_Ni_ang": 3.95}, "RPBE": {"lattice_longer_by_percent": 2.1, "bond_from_its_S_to_Ni_ang": 2.35}}, "orbital_levels_from_the_vacuum_eV": {"about": "An empty level within 1.2 eV of the vacuum is left out.", "r²SCAN+rVV10": {"free_adsorbate": {"highest_filled": -6.54}}}, "runs_below": "They are those on the slab with its adsorbate, and any that ran out of memory. The references' had like inputs, and are left out with their warnings. The first steps were stopped after six on purpose, which the DFT code can call a failure.", "run_times": ["relaxations with a learned potential, and not DFT (67 atoms): 21 s on one shared H100.", "search for poses with the learned potential PET-MAD-S 1.6.0 and D3 (67 atoms): 603 s on 16 vCPUs (AMD EPYC).", "r²SCAN+rVV10 first steps from several poses in the DFT code, 3 runs (67 atoms): 221 to 484 s each on 8 vCPUs (AMD EPYC).", "r²SCAN+rVV10 relaxation (67 atoms): 111 s on 8 vCPUs (AMD EPYC).", "r²SCAN+rVV10 forces at displaced structures, for vibrations, in the DFT code (67 atoms): 1,052 s on 8 vCPUs (Intel Xeon).", "r²SCAN+rVV10 single point, 3 runs (67 atoms): 224 to 655 s each on 8 vCPUs (AMD EPYC, Intel Xeon).", "rev-vdW-DF2 relaxation (67 atoms): 177 s on 8 vCPUs (AMD EPYC).", "rev-vdW-DF2 single point (67 atoms): 108 s on 8 vCPUs (Intel Xeon).", "vdW-DF2 relaxation (67 atoms): 228 s on 8 vCPUs (AMD EPYC).", "vdW-DF2 single point (67 atoms): 81 s on 8 vCPUs (AMD EPYC).", "RPBE relaxation (67 atoms): 71 s on 8 vCPUs (AMD EPYC).", "RPBE single point (67 atoms): 77 s on 8 vCPUs (Intel Xeon)."]}